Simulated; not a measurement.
{"formula": "La2Y2Pt3", "space_group": "I2_13", "property": "optical response and colour of a metal", "method": {"name": "r²SCAN", "program": "dft", "known_error": "In our tests on 21 metals, its reflectance near 633 nm missed the measured one by 4 percentage points in the median, but by 19 to 28 in copper, TiN and AuAl₂, and in an earlier test by 38 in VN."}, "notes": ["The spectrum is that of independent particles, without local fields or spin–orbit coupling. The free electrons' damping isn't calculated, but taken as 0.1 eV. The transitions between bands are smeared by 0.1 eV, and their lifetimes, which would smooth peaks and dips, are left out.", "A reflectance is a flat surface's at normal incidence, and the colour is that of its mirror reflection in daylight. They and ε are means over polarisations. The film is free-standing and has that mean ε, and the sunlight is AM1.5G. The sphere is far smaller than the wavelength, and a value for a range is a mean over photon energy. The dip is the lowest clear local minimum from 390 to 750 nm, and its place is only rough.", "r²SCAN misplaces the f levels of La, so the transitions from or to them are unreliable.", "The lowest plasmon is taken as the first energy at which ε₁ rises through zero with an ε₂ under 2, or under 5 if that zero is sharp. The strongest peak of energy loss can lie far higher. Over 8 eV ε₁ often grazes zero, so the plasmon can be many eV wide, and another zero could have counted. Its energy hasn't been tested against measurement."], "structure": {"cell": {"a": 8.935}, "sites": [["La", "8a", 0.0599, 0.0599, 0.0599], ["Y", "8a", 0.3104, 0.3104, 0.3104], ["Pt", "12b", 0.3913, 0, 0.25]], "relaxed_in": "r²SCAN", "starting_structure": "a calculated one from the Alexandria database"}, "values": {"unscreened_plasma_energy_of_free_electrons_eV": 1.81, "lowest_plasmon_eV": 11.7, "interband_onset_eV": null, "reflectance_percent": {"450 nm": 28, "550 nm": 60, "633 nm": 65, "650 nm": 65}, "permittivity_at_633_nm": {"ε1": -10, "ε2": 17}, "dip_in_reflectance": {"wavelength_nm": 430, "reflectance_percent": 22}, "interband_ε2": {"0.5 eV": 64, "0.75 eV": 60, "1 eV": 44, "1.25 eV": 31, "1.5 eV": 29, "2 eV": 15, "3 eV": 5.9, "5 eV": 8.4}, "plasmonic_quality_−ε1/ε2_at_633_nm": 0.61, "colour_CIELAB": {"L*": 81, "a*": -4, "b*": 32, "C*": 33}, "sunlight_absorbed_by_an_opaque_piece_percent": 41, "daylight_through_a_10_nm_film_percent": 38, "absorption_of_a_small_sphere_in_water_um2_per_um3": {"400 to 700 nm": 23, "700 to 1350 nm": 4.8}, "mean_interband_ε2_from_800_to_2500_nm": 44}, "ground_state": {"method": "r²SCAN", "program": "dft", "energy_above_hull_meV_per_atom": 43, "magnetic_order": "none"}, "notes_on_the_results": {"notes": ["The mean ε₁ first rises through zero at 0.56 eV, but with an ε₂ of 58 that is too damped to count as a plasmon. The lowest zero that is sharp, or has little loss, is the plasmon at 11.70 eV.", "Up to 8 eV, the mean ε₂ of the transitions between bands has a local peak of 15 at 3.9 eV. It is already over 1 at 0.3 eV, the lowest energy that is looked at, so no onset is given. A clear window, in which it stays under 1 just above the plasmon, is looked for only where the plasmon lies under 5 eV.", "Between 0.5 and 5 eV, a small sphere of it in water absorbs with its most prominent peak at 2.48 eV, where its cross-section for each volume is 42 μm² per μm³ and ε is −2.5 + 6.2i. By 5 eV that cross-section has risen further, to 63. The sphere's plasmon needs ε₁ near −3.5 and a small ε₂."]}, "run_times": {"this_property": ["r²SCAN single point with independent-particle optics (14 atoms, 6×6×6 k-mesh, 296 bands, k·p interpolation between the k-points): 4.8 min on 4 vCPUs (Intel Xeon)."]}}